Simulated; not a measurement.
{"formula": "Ti4ZnC3", "space_group": "P6_3/mmc", "property": "relaxed structure and formation energy", "method": {"name": "r²SCAN", "program": "dft", "known_error": "On alloys and other crystals with few anions or none in our tests, it missed measured formation enthalpies by 0.05 eV per atom and volumes by 1.5% on average. Its competing phases and elements may have used any of our builds. Put on one zero, their energies agreed within 0.13 meV per atom in nine of ten, but about one magnetic run in fifty ended in another state."}, "notes": ["A learned potential took the relaxation's first steps, and DFT finished it. No distortion of lower symmetry was looked for, except any that an order of spins or orbitals brings, so the crystal may be unstable against one.", "The hull is built from a list of measured and predicted phases of these elements, in the same method. Most of those were relaxed by a learned potential and then loosely by DFT, which in a few left the potential's cell as it was.", "In our tests the cohesive energies of 22 transition metals missed by 0.4 eV per atom on average, and a compound carries its elements' errors in proportion.", "The states at the Fermi level are averaged over about 0.1 eV.", "A label such as Ti1 counts that element's sites, in the structure's order.", "The formation energy is relative to ω-Ti (lower in r²SCAN than its usual form), hcp Zn and graphite.", "Our list of phases has no other structure of this formula, so none was compared."], "structure": {"cell": {"a": 3.069, "c": 23.466}, "sites": [["Ti", "4e", 0, 0, 0.154], ["Ti", "4f", "1/3", "2/3", 0.0513], ["Zn", "2c", "1/3", "2/3", 0.25], ["C", "2a", 0, 0, 0], ["C", "4f", "1/3", "2/3", 0.6088]], "relaxed_in": "r²SCAN", "before_relaxation": {"source": "a calculated one from the Open Quantum Materials Database", "space_group": "P6_3/mmc", "cell": {"a": 3.078, "c": 23.522}, "sites": [["Ti", "4e", 0, 0, 0.1537], ["Ti", "4f", "1/3", "2/3", 0.0513], ["Zn", "2c", "1/3", "2/3", 0.25], ["C", "2a", 0, 0, 0], ["C", "4f", "1/3", "2/3", 0.6083]]}}, "values": {"formation_energy_eV_per_atom": -0.829, "energy_above_hull_meV_per_atom": 28, "cohesive_energy_eV_per_atom": 6.21, "band_gap_eV": 0.0, "states_at_fermi_level_per_eV_per_atom": 0.25, "unenhanced_sommerfeld_coefficient_mJ_per_K2_per_mol_of_atoms": 0.59, "density_g_per_cm3": 5.08, "volume_Å3_per_atom": 11.97, "magnetic_order": "none", "dimensions_of_bonding": 3, "is_polar": false, "nearest_neighbours_Å": {"Ti–C": 2.07, "Ti–Zn": 2.87}, "neighbours": {"Ti1": "3 C at 2.07 Å, 3 Zn at 2.87 Å and 9 Ti (3 at 2.99 and 6 at 3.07 Å)", "Ti2": "6 C (3 at 2.14 and 3 at 2.23 Å) and 12 Ti (6 at 2.99 and 6 at 3.07 Å) [TiC₆ octahedron]", "Zn": "6 Ti at 2.87 Å and 6 Zn at 3.07 Å [anticuboctahedron]", "C1": "6 Ti at 2.14 Å", "C2": "6 Ti (3 at 2.07 and 3 at 2.23 Å)"}, "lowest_mixture_of_other_formulas": [{"formula": "Ti6C5", "space_group": "C2/m", "share_of_atoms": 0.825, "formation_energy_eV_per_atom": -0.984, "structure_is_from": "Alexandria"}, {"formula": "TiZn2", "space_group": "P6_3/mmc", "share_of_atoms": 0.137, "formation_energy_eV_per_atom": -0.29, "structure_is_from": "the Materials Project"}, {"formula": "Ti5Zn39", "space_group": "C2/m", "share_of_atoms": 0.038, "formation_energy_eV_per_atom": -0.119, "structure_is_by_analogy": true}], "energy_above_that_mixture_meV_per_atom": 28}, "notes_on_the_results": {"notes": ["Through its 3 C, Ti1 shares edges with 3 Ti, and corners with 9 Ti (Ti–C–Ti 96 to 174°). Through its 6 C, Ti2 shares edges with 12 Ti, and corners with 6 Ti (Ti–C–Ti 174 to 180°). That count leaves out Zn.", "No lower state came from starting with parallel or opposed spins.", "Its electrons could fill whole bands, but these overlap the next by at least 1.12 eV."]}, "run_times": {"relaxation_and_ground_state": ["The learned potential PET-MAD, first guess at the structure, which DFT may not use (16 atoms): 17 s on 4 vCPUs (AMD EPYC).", "r²SCAN single point, 8 runs (16 atoms): from 11 s (64 k-points, spin-polarised) to 36 s (288 k-points, spin-polarised, light settings) on 4 vCPUs (AMD EPYC), summing to 3.3 min.", "r²SCAN single point, 4 runs (spin-polarised, light settings): from 8 s (16 atoms, 288 k-points) to 34 s (32 atoms, 144 k-points) on 16 vCPUs (AMD EPYC), summing to 1.8 min.", "r²SCAN relaxation (16 atoms, 288 k-points, 6 steps): 14 s on 16 vCPUs (AMD EPYC).", "r²SCAN single point with band energies (16 atoms, 338 k-points, bands at 116 k-points): 12 s on 16 vCPUs (AMD EPYC).", "Together these used 50 vCPU-minutes."]}}